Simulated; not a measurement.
{"formula": "MnAlO3", "space_group": "P-1", "property": "infrared spectrum", "method": {"name": "r²SCAN+U (U = 1.7 eV on Mn), from the harmonic vibrations at Γ and the Born charges, with those charges from Berry phases, and with the electronic permittivity in HSE06", "program": "dft", "known_error": "In our tests of r²SCAN on 200 measured infrared and Raman lines of 41 crystals, half of the frequencies were within 1.6% and nine in ten within 7%, soft ones worst, but no intensity was compared with a measurement; none of those tests was on a magnet."}, "notes": ["In our tests HSE06's electronic permittivity was 5% below the measured one in MnO, and 7 to 25% below PBEsol+U's in four oxides.", "By symmetry, the optical modes are 15Ag, seen in Raman spectra alone; and 12Au, seen in infrared spectra alone.", "Only a few kinds of bond are examined in naming a mode's motion, so it may also stretch others.", "The lines are at their harmonic, transverse frequencies. Stability away from Γ wasn't calculated. Intensities are areas, averaged over directions and for a mole of the formula as it's written. A relative one has the largest as 100, and is null where symmetry forbids the line. Only the main shares of the kinetic energy are given.", "The remaining notes are on the crystal's structure and ground state.", "In our tests on oxides, the gap in r²SCAN with a U missed measured ones by 0.5 eV on average, and was about as often too wide as too narrow.", "r²SCAN+U can choose the wrong magnetic order, or give one to a crystal that really has none."], "caution": "Some of these results are doubtful; see the notes after them.", "structure": {"cell": {"a": 4.793, "b": 4.921, "c": 5.175, "alpha": 63.66, "beta": 88.92, "gamma": 62.39}, "sites": [["Mn", "2i", 0.1436, 0.216, 0.4415], ["Al", "2i", 0.351, 0.8001, 0.0444], ["O", "2i", 0.0528, 0.9972, 0.2458], ["O", "2i", 0.2856, 0.2655, 0.7592], ["O", "2i", 0.4141, 0.3517, 0.2182]], "relaxed_in": "r²SCAN+U (U = 1.7 eV on Mn)", "starting_structure": "a calculated one from the Materials Project"}, "values": {"infrared_active_lines": 12, "strongest_line_cm-1": 554, "its_intensity_km_per_mol": 723, "total_intensity_km_per_mol": 4472, "highest_polar_longitudinal_frequency_cm-1": 834, "lines": [{"frequency_cm-1": 191, "symmetry": "Ag", "relative_intensity": null, "raman_active": true, "kinetic_energy": "Mn 82%"}, {"frequency_cm-1": 236, "symmetry": "Au", "relative_intensity": 30, "raman_active": false, "kinetic_energy": "Mn 54%, O 28%, Al 18%"}, {"frequency_cm-1": 266, "symmetry": "Ag", "relative_intensity": null, "raman_active": true, "kinetic_energy": "Mn 62%, O 36%"}, {"frequency_cm-1": 297, "symmetry": "Ag", "relative_intensity": null, "raman_active": true, "kinetic_energy": "Mn 58%, O 30%"}, {"frequency_cm-1": 321, "symmetry": "Ag", "relative_intensity": null, "raman_active": true, "kinetic_energy": "Mn 47%, O 41%"}, {"frequency_cm-1": 342, "symmetry": "Ag", "relative_intensity": null, "raman_active": true, "kinetic_energy": "O 74%, Al 21%"}, {"frequency_cm-1": 346, "symmetry": "Au", "relative_intensity": 7, "raman_active": false, "kinetic_energy": "Al 43%, O 38%, Mn 19%", "motion": "stretches Al–O"}, {"frequency_cm-1": 348, "symmetry": "Au", "relative_intensity": 31, "raman_active": false, "kinetic_energy": "O 69%, Mn 20%"}, {"frequency_cm-1": 358, "symmetry": "Ag", "relative_intensity": null, "raman_active": true, "kinetic_energy": "Al 58%, O 32%"}, {"frequency_cm-1": 376, "symmetry": "Au", "relative_intensity": 34, "raman_active": false, "kinetic_energy": "O 65%, Mn 27%"}, {"frequency_cm-1": 399, "symmetry": "Ag", "relative_intensity": null, "raman_active": true, "kinetic_energy": "O 73%, Al 26%", "motion": "stretches Al–O"}, {"frequency_cm-1": 417, "symmetry": "Au", "relative_intensity": 64, "raman_active": false, "kinetic_energy": "O 72%, Al 25%", "motion": "stretches Al–O"}, {"frequency_cm-1": 444, "symmetry": "Ag", "relative_intensity": null, "raman_active": true, "kinetic_energy": "O 54%, Al 33%"}, {"frequency_cm-1": 448, "symmetry": "Au", "relative_intensity": 72, "raman_active": false, "kinetic_energy": "O 68%, Al 32%"}, {"frequency_cm-1": 460, "symmetry": "Ag", "relative_intensity": null, "raman_active": true, "kinetic_energy": "O 89%"}, {"frequency_cm-1": 486, "symmetry": "Ag", "relative_intensity": null, "raman_active": true, "kinetic_energy": "O 49%, Al 47%", "motion": "stretches Al–O"}, {"frequency_cm-1": 499, "symmetry": "Ag", "relative_intensity": null, "raman_active": true, "kinetic_energy": "Al 60%, O 34%"}, {"frequency_cm-1": 501, "symmetry": "Au", "relative_intensity": 89, "raman_active": false, "kinetic_energy": "Al 61%, O 27%", "motion": "stretches Al–O"}, {"frequency_cm-1": 543, "symmetry": "Au", "relative_intensity": 10, "raman_active": false, "kinetic_energy": "O 94%", "motion": "stretches Al–O"}, {"frequency_cm-1": 554, "symmetry": "Au", "relative_intensity": 100, "raman_active": false, "kinetic_energy": "O 62%, Mn 24%", "motion": "stretches Mn–O"}, {"frequency_cm-1": 568, "symmetry": "Au", "relative_intensity": 95, "raman_active": false, "kinetic_energy": "O 86%", "motion": "stretches Mn–O"}, {"frequency_cm-1": 582, "symmetry": "Ag", "relative_intensity": null, "raman_active": true, "kinetic_energy": "O 86%", "motion": "stretches Al–O"}, {"frequency_cm-1": 609, "symmetry": "Au", "relative_intensity": 71, "raman_active": false, "kinetic_energy": "O 84%", "motion": "stretches Al–O"}, {"frequency_cm-1": 668, "symmetry": "Au", "relative_intensity": 17, "raman_active": false, "kinetic_energy": "O 97%", "motion": "stretches Al–O and Mn–O"}, {"frequency_cm-1": 673, "symmetry": "Ag", "relative_intensity": null, "raman_active": true, "kinetic_energy": "O 97%", "motion": "stretches Mn–O and Al–O"}, {"frequency_cm-1": 686, "symmetry": "Ag", "relative_intensity": null, "raman_active": true, "kinetic_energy": "O 95%", "motion": "stretches Mn–O and Al–O"}, {"frequency_cm-1": 760, "symmetry": "Ag", "relative_intensity": null, "raman_active": true, "kinetic_energy": "O 96%", "motion": "stretches Mn–O and Al–O"}]}, "ground_state": {"method": "r²SCAN+U", "program": "dft", "energy_above_hull_meV_per_atom": 45, "magnetic_order": "antiferromagnetic"}, "notes_on_the_results": {"notes": ["The second strongest line, at 568 cm⁻¹, is 95% as strong as the strongest, so a small error could make them change places.", "The Born charges, as means over directions and each element's atoms, are 3.07 for Mn, 3.35 for Al and −2.14 for O. A line's dipole needn't follow from the mean Born charges, since their principal values run from 2.54 to 3.70 for Mn and from −3.22 to −1.41 for O."]}, "run_times": {"this_property": ["r²SCAN+U finite-difference Γ-point phonons with their ground state (10 atoms, 180 k-points, spin-polarised): 5.8 min on 16 vCPUs (Intel Xeon).", "r²SCAN+U single point with Berry-phase polarisation, 31 runs (10 atoms, 6×6×6 k-mesh, spin-polarised): 9 to 43 s each on 16 vCPUs, summing to 10 min.", "HSE06 single point (10 atoms, 48 k-points, spin-polarised): 1.9 min on 16 vCPUs (Intel Xeon).", "HSE06 DFPT permittivity and Born charges with their ground state (10 atoms, 48 k-points, further k-points of its own for the field's response, spin-polarised): 4.8 min on 16 vCPUs (Intel Xeon).", "Together these used 6.0 vCPU-hours."]}}